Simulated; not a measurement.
{"formula": "NaCrF6", "space_group": "P-1", "property": "magnetic ground state among collinear orders", "method": {"name": "r²SCAN+U (U = 1 eV on Cr)", "program": "dft", "known_error": "On oxides and halides with a U in our tests, it told rightly whether a magnet has a net moment or is an antiferromagnet in 158 of 184, missed measured ordered moments by 0.3 μB on average, and gave an order to 10 of 11 that really have none. Its competing phases and elements may have used any of our builds. Put on one zero, their energies agreed within 0.13 meV per atom in nine of ten, but about one magnetic run in fifty ended in another state."}, "notes": ["The moments are spins alone, and a site's is that within a sphere whose radius is about 0.4 of its atom's shortest bond.", "The crystal's structure is within 0.1 Å of space group R-3.", "In our tests on five chlorides and bromides, the gap in r²SCAN with a U was up to 1.5 eV too narrow. We have tested no fluoride, whose gap may be several eV too narrow.", "With a U, an order of the d orbitals can distort a crystal far more than it really does."], "caution": "Some of these results are doubtful; see the notes after them.", "structure": {"cell": {"a": 5.116, "b": 5.12, "c": 5.598, "alpha": 90.25, "beta": 116.97, "gamma": 119.28}, "sites": [["Na", "1a", 0, 0, 0], ["Cr", "1g", 0, 0.5, 0.5], ["F", "2i", 0.1347, 0.2845, 0.7109], ["F", "2i", 0.1355, 0.4221, 0.2817], ["F", "2i", 0.4242, 0.8393, 0.7172]], "relaxed_in": "r²SCAN+U (U = 1 eV on Cr)", "starting_structure": "a calculated one from the Materials Project"}, "values": {"magnetic_order": "ferromagnetic", "kind_of_order_is_decided_in_this_method": false, "net_moment_μB_per_formula_unit": 1.0, "magnetisation_T": 0.11, "site_moments_μB": {"Cr": 0.86}, "list_of_orders": [{"order": "parallel spins", "energy_meV_per_magnetic_atom": 0}, {"order": "spins opposed in none of the Cr–Cr pairs at 5.12 Å, all at 5.60 Å and all at 5.62 Å", "energy_meV_per_magnetic_atom": 0.3}, {"order": "spins opposed in all of the Cr–Cr pairs at 5.12 Å, none at 5.60 Å and all at 5.62 Å", "energy_meV_per_magnetic_atom": 0.4}, {"order": "spins opposed in half of the Cr–Cr pairs at 5.12 Å, none at 5.60 Å and all at 5.62 Å", "energy_meV_per_magnetic_atom": 0.4}]}, "ground_state": {"method": "r²SCAN+U", "program": "dft", "energy_above_hull_meV_per_atom": 0}, "notes_on_the_results": {"notes": ["By their coarse meshes of k-points, the list's energies can be several meV off.", "The lowest orders that were compared lie within 1 meV per magnetic atom of each other, so in this method the crystal would order only below about 10 K, if at all, unless other pairs of spins couple more strongly.", "The crystal's relaxation began in space group R-3 with 8 atoms in the primitive cell, and didn't keep that symmetry.", "The magnetic order is undecided, since the lowest states are too close to rank with confidence. One of them has opposed spins and no net moment, and the values are for another.", "This is the lowest state found from nine collinear starts. The list's distances and energies, per Cr, are from rougher runs with fewer k-points, on the structure relaxed from parallel spins. With the full k-points, and relaxed only where that promised a gain, the best other state lies 0.3 meV per Cr higher. In the rougher runs, an opposed order at +0.4 meV per Cr has a gap in r²SCAN+U that is 0.15 eV wider than parallel spins'. The list leaves out further states, from +0.5 up.", "The electrons with a U may settle in several states, and this is the lowest that a search found in this cell. The orbitals with a U have less symmetry than the starting structure, and the atoms were free to follow. A run that starts from free atoms' orbitals, with high parallel spins, ends instead in a metal. That lies 26 meV per atom above the lowest state that a search of the orbitals finds, with both on a starting guess that a learned potential had relaxed and DFT hadn't."]}}